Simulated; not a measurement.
{"formula": "C24H24MnN2O8", "space_group": "P-1", "property": "magnetocrystalline anisotropy and orbital moments", "method": {"name": "r²SCAN with spin–orbit coupling, in the projected form, by second variation", "program": "dft", "known_error": "On insulators with first-row d³ or high-spin d⁵ ions in our tests, it missed the measured anisotropy by up to 0.35 meV per magnetic atom. On eight of those in the DFT code, second variation missed by up to 0.13 meV, which was half of that crystal's measured value, and gave the wrong sign for one with a tiny anisotropy. r²SCAN has no unique form for spins that can tilt. On 60 random magnets with small cells, in the DFT code but with older PAW data and coarser k-meshes, the spin–orbit part in its multicollinear form, which we trust less, differed from the projected form's by a median of 21%, and had the other sign for 6. In the projected form, second variation came within 10% of self-consistent runs for 56 of the 58 of those that had both."}, "notes": ["These values belong to the calculated collinear order, which may well not be the real one, and another order would have others.", "The anisotropy is for 0 K, and includes the dipolar energy.", "The remaining notes are on the crystal's structure and ground state.", "Without a U, the gap in r²SCAN+rVV10 of a compound with moments on an open d shell can be several times too narrow.", "r²SCAN+rVV10 can choose the wrong magnetic order, or give one to a crystal that really has none."], "caution": "Some of these results are doubtful; see the notes after them.", "structure": {"cell": {"a": 6.18, "b": 6.853, "c": 13.381, "alpha": 96.53, "beta": 96.31, "gamma": 112.64}, "sites": [["N", "2i", 0.1834, 0.1226, 0.1615], ["H", "2i", -0.0058, 0.6196, 0.3607], ["H", "2i", 0.013, 0.1097, 0.3899], ["H", "2i", 0.1427, 0.9567, 0.7922], ["H", "2i", 0.1096, 0.6686, 0.9222], ["H", "2i", 0.1621, 0.347, 0.9066], ["H", "2i", 0.157, 0.6849, 0.5437], ["H", "2i", 0.1516, 0.194, 0.5331], ["H", "2i", 0.2582, 0.7584, 0.0334], ["H", "2i", 0.2861, 0.7091, 0.69], ["H", "2i", 0.318, 0.2558, 0.7143], ["H", "2i", 0.3871, 0.2925, 0.916], ["H", "2i", 0.4741, 0.7904, 0.8683], ["Mn", "1a", 0, 0, 0], ["C", "2i", 0.0469, 0.0983, 0.2342], ["C", "2i", 0.1371, 0.1373, 0.3369], ["C", "2i", 0.1817, 0.6614, 0.3856], ["C", "2i", 0.2246, 0.6457, 0.2007], ["C", "2i", 0.2751, 0.699, 0.4883], ["C", "2i", 0.3269, 0.6799, 0.3115], ["C", "2i", 0.3391, 0.2311, 0.5544], ["C", "2i", 0.3818, 0.2064, 0.3699], ["C", "2i", 0.4183, 0.1916, 0.1916], ["C", "2i", 0.4317, 0.2661, 0.6571], ["C", "2i", 0.4776, 0.7652, 0.7068], ["C", "2i", 0.4825, 0.2461, 0.4791], ["O", "2i", -0.0007, 0.4429, 0.8238], ["O", "2i", 0.1968, 0.802, 0.9714], ["O", "2i", 0.2483, 0.2809, 0.9475], ["O", "2i", 0.3686, 0.7115, 0.1401]], "relaxed_in": "r²SCAN+rVV10", "starting_structure": "a measured one from the Crystallography Open Database"}, "values": {"anisotropy_constant_MJ_per_m3": 0.0034, "anisotropy_energy_meV_per_magnetic_atom": 0.011, "easy_axis": "[1 −0.90 −0.14]", "hard_axis": "[−0.12 −0.55 1]", "direction_is_clear_of_the_known_error": false, "spin_magnetisation_T": 0.11}, "ground_state": {"method": "r²SCAN+rVV10", "program": "dft", "energy_above_hull_meV_per_atom": 146, "magnetic_order": "ferromagnetic", "kind_of_order_is_decided_in_this_method": false}, "notes_on_the_results": {"notes": ["Spin–orbit coupling is added to the collinear state by second variation. In r²SCAN the spin moments within atomic spheres are Mn 4.24 μB. Without spin–orbit coupling, and on a rough k-mesh, the gap is about 1.0 eV.", "The easiest direction comes out as [1 −0.90 −0.14]. Spins along [1 0.87 0.18] cost 0.0110 meV per magnetic atom more, and along [−0.12 −0.55 1], the hardest, 0.0285. The barrier between the first two is K = 0.0034 MJ/m³. K is less than semilocal functionals usually miss by in an insulator, so which direction is easier isn't settled.", "In meV per magnetic atom, the energy along [1 0.87 0.18] less that along [1 −0.90 −0.14] is made of +0.0047 from spin–orbit coupling in second variation and +0.0063 from the dipolar fields between the atoms (without a sample's shape). Half the change in each element's spin–orbit energy is N −0.0003, H +0.0000, Mn +0.0061, C −0.0001, O −0.0010. That splits what two elements cause together equally between them, and would add up to the first part if second order were exact.", "Orbital moments projected on orthogonalised (Löwdin) atomic orbitals are all under 0.002 μB.", "The anisotropy field 2|K|/M would be 0.076 T and the hardness 0.58, but no field, magnetic hardness or energy product is given as a value, since K's sign isn't settled.", "The dipolar part is summed over the spin density of the run without spin–orbit coupling. It leaves out each atom's field on itself, taking an atom to be all the points that lie nearest to it. With touching spheres as the atoms, it would be +0.0032 meV per magnetic atom, in place of +0.0063.", "In its projected form, r²SCAN sees the spin density only along the direction that is being tested, so a tilt of the spins away from that direction has no exchange field.", "The finest k-mesh has 192 points, with a smearing of 0.05 eV. The directions are compared by their free energies at that smearing. The PAW data and the cutoff, of 594 eV, are the defaults of the DFT code.", "The remaining notes are on the crystal's structure and ground state.", "Its volume ends 6% smaller than in the measured structure from which it began. The calculation leaves out thermal and zero-point expansion.", "The magnetic order is undecided, since the lowest states are too close to rank with confidence."]}, "run_times": {"this_property": ["r²SCAN single point (59 atoms, 24 k-points, spin-polarised): 60 s on 8 vCPUs (Intel Xeon).", "NumPy and SciPy, dipolar sum over the spin density: 88 s on 8 vCPUs (Intel Xeon).", "r²SCAN single point with force-theorem magnetic anisotropy, continued from the converged state, 2 runs (59 atoms, 24 k-points, spin-polarised): 2.1 min and 9.9 min (192-point k-mesh for the non-self-consistent bands) on 8 vCPUs (Intel Xeon).", "Together these used 1.9 vCPU-hours."]}}